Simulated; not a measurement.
{"formula": "TiSn2O4", "space_group": "P4_2/mbc", "property": "vacancy", "of": {"defect": "O vacancy", "site": ["O", "8g", 0.3366, 0.8366, 0.25], "charge": 0}, "method": {"name": "r²SCAN supercell, relaxed in a fixed cell", "program": "dft", "known_error": "In 25 pure metals the vacancy's energy was 0.3 eV from the measured one on average and up to 1.1 eV off, and O's in twelve oxides 0.8 eV and up to 1.9; no alloy or metallic compound was checked, and of magnetic compounds only two oxides, whose O vacancies were 0.3 and 0.9 eV too high."}, "notes": ["It is in a supercell of 84 atoms that repeats every 10.4 Å.", "In the compound the chemical potential of O is at most its element's, and wherever it is lower, the vacancy costs less by as much.", "Only the neutral defect was calculated, though in a crystal with a gap a charged one may cost less.", "An element's sites are numbered in the order in which the structure lists them.", "The values leave out spin–orbit coupling.", "The remaining notes are on the crystal's structure and ground state.", "The gap in r²SCAN is typically 20 to 30% too narrow, by our tests."], "structure": {"cell": {"a": 8.535, "c": 5.922}, "sites": [["Ti", "4d", 0, 0.5, 0.25], ["Sn", "8h", 0.148, 0.1633, 0], ["O", "8g", 0.3366, 0.8366, 0.25], ["O", "8h", 0.0979, 0.6191, 0]], "relaxed_in": "r²SCAN", "starting_structure": "a calculated one from the Materials Project"}, "values": {"formation_energy_with_its_atom_put_in_its_element_eV": 4.3, "the_same_with_no_atom_moved_eV": 4.83, "element_as": "O₂ molecules", "change_of_net_moment_muB": 0.0}, "ground_state": {"method": "r²SCAN", "program": "dft", "energy_above_hull_meV_per_atom": 23, "magnetic_order": "none"}, "notes_on_the_results": {"notes": ["Of the sites that DFT relaxed, the cheapest is O1.", "Relaxing moves the nearest atoms: 1 Ti by 0.30 Å outwards; 2 Sn by 0.29 Å inwards on average. The only distance that shortens by 0.4 Å or more, to under 3.6 Å, is Sn–Sn, from 3.74 to 3.19 Å.", "The crystal's gap in r²SCAN is 1.23 eV, and the vacancy leaves 2.0 electrons in it, about 0.9 eV above the valence band. In so small a cell, the vacancy's energy can lie 0.5 eV from a lone one's.", "A learned potential (PET-OMat) gave DFT its first guesses, and found no other low minimum by pushing the atoms around this vacancy. From the undistorted crystal, DFT reached the same energy. Also relaxed: O2, 0.94 eV higher (its largest move is Sn's 0.61 Å, its shortest new contact is Sn–Sn at 3.59 Å and its highest filled level lies about 0.7 eV above the valence band)."]}, "run_times": {"this_property": ["The learned potential PET-OMat, relaxations of a supercell with a vacancy (83 atoms, 2 defect positions): 56 s on 16 vCPUs (AMD EPYC).", "r²SCAN relaxation in a fixed cell, 5 runs (9 k-points): from 52 s (84 atoms, 5 steps) to 1.8 min (83 atoms, 11 steps) on 16 vCPUs (AMD EPYC), summing to 6.1 min.", "r²SCAN single point, 11 runs (83 atoms): from 39 s (9 k-points) to 2.6 min (9 k-points, spin-polarised) on 16 vCPUs, summing to 14 min.", "r²SCAN single point, 2 runs (28 atoms): 17 s (27 k-points) and 24 s (48 k-points) on 4 vCPUs (AMD EPYC).", "Together these used 5.8 vCPU-hours.", "Its runs, timed or not, include those on the perfect crystal, but not any shared ones behind its element's energy."]}}